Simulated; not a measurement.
{"formula": "Cr2(SO4)3", "space_group": "R-3", "property": "magnetocrystalline anisotropy and orbital moments", "method": {"name": "r²SCAN with spin–orbit coupling, in the projected form, by second variation, without the spins' canting", "program": "dft", "known_error": "On insulators with first-row d³ or high-spin d⁵ ions in our tests, it missed the measured anisotropy by up to 0.35 meV per magnetic atom. On eight of those in the DFT code, second variation missed by up to 0.13 meV, which was half of that crystal's measured value, and gave the wrong sign for one with a tiny anisotropy. r²SCAN has no unique form for spins that can tilt. On 60 random magnets with small cells, in the DFT code but with older PAW data and coarser k-meshes, the spin–orbit part in its multicollinear form, which we trust less, differed from the projected form's by a median of 21%, and had the other sign for 6."}, "notes": ["These values belong to the calculated collinear order, which may well not be the real one, and another order would have others.", "The anisotropy is for 0 K, and includes the dipolar energy. We haven't tested the orbital moments against measurements.", "The remaining notes are on the crystal's structure and ground state.", "In our tests on oxides, the gap in r²SCAN with a U missed measured ones by 0.5 eV on average, and was about as often too wide as too narrow.", "r²SCAN+U can choose the wrong magnetic order, or give one to a crystal that really has none."], "caution": "Some of these results are doubtful; see the notes after them.", "values": {"anisotropy_constant_MJ_per_m3": -0.013, "anisotropy_energy_meV_per_magnetic_atom": -0.0085, "easy_plane_at_right_angles_to": "c", "direction_is_clear_of_the_known_error": false, "orbital_moments_μB": {"spins along c": {"Cr1": -0.027, "Cr2": -0.027}, "spins along a": {"Cr1": -0.028, "Cr2": -0.026}}}, "structure": {"cell": {"a": 8.139, "c": 22.098}, "sites": [["Cr", "6c", 0, 0, 0.1439], ["Cr", "6c", 0, 0, 0.3484], ["S", "18f", 0.0023, 0.2907, 0.7493], ["O", "18f", 0.0086, 0.8022, 0.1926], ["O", "18f", 0.0373, 0.2071, 0.0889], ["O", "18f", 0.0865, 0.2268, 0.7018], ["O", "18f", 0.0869, 0.2293, 0.4]], "relaxed_in": "r²SCAN+U (U = 1 eV on Cr)", "starting_structure": "a measured one from the Crystallography Open Database"}, "ground_state": {"method": "r²SCAN+U", "program": "dft", "energy_above_hull_meV_per_atom": 0, "magnetic_order": "antiferromagnetic"}, "notes_on_the_results": {"notes": ["In the calculated order, spins are opposed in all of the Cr1–Cr2 pairs at 4.52 Å and in all of the Cr2–Cr2 pairs at 4.75 Å. An element's sites are numbered as they come in the structure. The real crystal's pattern can be another.", "Spin–orbit coupling is added to the collinear state by second variation. In r²SCAN the spin moments within atomic spheres are Cr1 ±2.41, Cr2 ±2.41 μB. This calculation leaves out the U, so its moments and gap differ from the ground state's. Without spin–orbit coupling, and on a rough k-mesh, the gap is about 3.0 eV.", "The spins come out lying in the plane at right angles to c. Along c they cost 0.0085 meV per magnetic atom more, so K = −0.0130 MJ/m³. K is less than semilocal functionals usually miss by in an insulator, so which direction is easier isn't settled.", "In meV per magnetic atom, the energy along a less that along c is made of −0.0091 from spin–orbit coupling in second variation and +0.0005 from the dipolar fields between the atoms (without a sample's shape). Half the change in each element's spin–orbit energy is Cr −0.0089, S −0.0001, O +0.0000. That splits what two elements cause together equally between them, and would add up to the first part if second order were exact.", "Orbital moments are means over a site's atoms, projected on orthogonalised (Löwdin) atomic orbitals, in second variation, and positive where parallel to the atom's spin.", "The dipolar part is summed over the spin density of the run without spin–orbit coupling. It leaves out each atom's field on itself, taking an atom to be all the points that lie nearest to it. With touching spheres as the atoms, it would be +0.0004 meV per magnetic atom, in place of +0.0005.", "In its projected form, r²SCAN sees the spin density only along the direction that is being tested, so a tilt of the spins away from that direction has no exchange field. Symmetry lets the spins cant when they lie along some of these directions. The projected form leaves out the energy of that canting, which can exceed the whole anisotropy, and reverse its sign. Second variation in the multicollinear form, which includes canting but can also give an ion a false anisotropy, above all one of spin ½, would make the whole energy along a less that along c −0.0070 meV per magnetic atom, in place of −0.0085.", "The finest k-mesh has 200 points, with a smearing of 0.05 eV. The directions are compared by their free energies at that smearing. The PAW data and the cutoff, of 594 eV, are the defaults of the DFT code."]}, "run_times": {"this_property": ["r²SCAN single point (34 atoms, 25 k-points, spin-polarised): 15 s on 8 vCPUs (Intel Xeon).", "NumPy and SciPy, dipolar sum over the spin density: 26 s on 8 vCPUs (Intel Xeon).", "r²SCAN single point with force-theorem magnetic anisotropy, continued from the converged state, 3 runs (34 atoms, 25 k-points, spin-polarised): from 42 s to 3.3 min (200-point k-mesh for the non-self-consistent bands) on 8 vCPUs (Intel Xeon), summing to 6.6 min.", "Together these used 58 vCPU-minutes."]}}